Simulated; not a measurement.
{"formula": "SiC", "space_group": "R3m", "property": "lattice thermal conductivity", "of": {"temperature_K": 300}, "method": {"name": "the phonons' Boltzmann equation with three-phonon, four-phonon and isotope scattering, and wave-like tunnelling between branches, on forces from r²SCAN", "program": "Our DFT code, phono3py 4.13 and FourPhonon 1.3, with our own scripts for the force constants", "known_error": "In our test of r²SCAN near 300 K on 44 crystals that are bonded in three dimensions, it lay typically 13% above single crystals' measured values and 50% above polycrystals', and one in ten was off by a factor of 2."}, "notes": ["The conductivity is a mean over directions, for the perfect lattice as it is at 0 K, whether or not that survives to this temperature.", "The force constants were fitted to the forces in 78 randomly displaced supercells, with Born charges found by perturbation theory in our DFT code with r²SCAN.", "The strongest bonds set the cubic forces' share, which says little of a loosely held atom.", "The carriers' medians are weighted by the heat that each mode carries, and that of the free path needn't be the product of the other two. These medians follow whichever modes still carry the heat, so more scattering can raise them.", "Branches are counted from the lowest at each wavevector.", "The phonons' mesh has 363 wavevectors, and a listed mode's share of the heat is that of all its equivalent wavevectors together. The modes nearest Γ also stand for the longer waves that the mesh misses, so their shares, and those of the lowest frequencies, depend on the mesh.", "The grains' walls are taken to scatter every phonon. The values by axis within one grain include tunnelling.", "An element's sites are numbered in the order in which the structure lists them.", "Wavevectors q are in the reciprocal axes of the conventional cell.", "The remaining notes are on the crystal's structure and ground state.", "The gap in r²SCAN is typically 20 to 30% too narrow, by our tests."], "caution": "The crystal's structure or ground state is in some doubt; see the notes after the results.", "structure": {"cell": {"a": 3.078, "c": 68.004}, "sites": [["Si", "3a", 0, 0, 0], ["Si", "3a", 0, 0, 0.0741], ["Si", "3a", 0, 0, 0.1482], ["Si", "3a", 0, 0, 0.2223], ["Si", "3a", 0, 0, 0.2963], ["Si", "3a", 0, 0, 0.4445], ["Si", "3a", 0, 0, 0.5926], ["Si", "3a", 0, 0, 0.7037], ["Si", "3a", 0, 0, 0.8519], ["C", "3a", 0, 0, 0.0278], ["C", "3a", 0, 0, 0.1019], ["C", "3a", 0, 0, 0.1759], ["C", "3a", 0, 0, 0.25], ["C", "3a", 0, 0, 0.3241], ["C", "3a", 0, 0, 0.4723], ["C", "3a", 0, 0, 0.6205], ["C", "3a", 0, 0, 0.7316], ["C", "3a", 0, 0, 0.8797]], "relaxed_in": "r²SCAN", "starting_structure": "a measured one from the Crystallography Open Database"}, "values": {"conductivity_W_per_m_K": 370, "conductivity_by_axis_W_per_m_K": {"a": 400, "b": 400, "c": 300}, "isotopically_pure_conductivity_W_per_m_K": 410, "conductivity_in_100_nm_grains_W_per_m_K": 87, "conductivity_by_axis_within_one_100_nm_grain_W_per_m_K": {"a": 98, "b": 98, "c": 66}, "frequency_below_which_heat_is_carried_in_100_nm_grains_cm-1": {"50%": 298, "90%": 460}, "percent_of_heat_by_the_lowest_three_branches_in_100_nm_grains": 20, "lattice_thermal_diffusivity_mm2_per_s": 170, "isochoric_heat_capacity_MJ_per_m3_K": 2.14, "heat_carriers": {"median_free_path_nm": 660, "median_speed_km_per_s": 7.0, "median_lifetime_ps": 94, "percent_of_heat_capacity_that_carries_half_the_heat": 1.8}, "frequency_below_which_heat_is_carried_cm-1": {"50%": 167, "90%": 361}, "percent_of_heat_by_frequency_cm-1": {"0 to 50": 5, "50 to 100": 14, "100 to 150": 15, "150 to 200": 23, "200 to 250": 9, "250 to 300": 15, "300 to 350": 8, "350 to 400": 5, "400 to 450": 3, "over 450": 4}, "percent_of_heat_by_branch": {"1": 15, "2": 14, "3": 7, "4": 7, "5": 17, "6": 5, "7 to 54": 35}, "modes_that_carry_the_most_heat": [{"branch": 5, "at": "q = (1/11, 0, 0)", "equivalent_wavevectors": 6, "frequency_cm-1": 144, "speed_km_per_s": 12, "lifetime_ps": 170, "percent_of_heat": 5.7}, {"branch": 5, "at": "q = (0, 1/11, 1)", "equivalent_wavevectors": 6, "frequency_cm-1": 151, "speed_km_per_s": 12, "lifetime_ps": 160, "percent_of_heat": 4.3}, {"branch": 5, "at": "q = (1/11, 0, 1)", "equivalent_wavevectors": 6, "frequency_cm-1": 154, "speed_km_per_s": 12, "lifetime_ps": 140, "percent_of_heat": 3.9}, {"branch": 1, "at": "q = (1/11, 0, 0)", "equivalent_wavevectors": 6, "frequency_cm-1": 82, "speed_km_per_s": 7.1, "lifetime_ps": 240, "percent_of_heat": 2.8}, {"branch": 1, "at": "q = (0, 0, 1)", "equivalent_wavevectors": 2, "frequency_cm-1": 36, "speed_km_per_s": 7.2, "lifetime_ps": 1700, "percent_of_heat": 2.3}, {"branch": 2, "at": "q = (0, 0, 1)", "equivalent_wavevectors": 2, "frequency_cm-1": 36, "speed_km_per_s": 7.2, "lifetime_ps": 1700, "percent_of_heat": 2.3}, {"branch": 2, "at": "q = (1/11, 0, 0)", "equivalent_wavevectors": 6, "frequency_cm-1": 88, "speed_km_per_s": 7.3, "lifetime_ps": 170, "percent_of_heat": 2.0}, {"branch": 1, "at": "q = (1/11, 1/11, 1)", "equivalent_wavevectors": 12, "frequency_cm-1": 145, "speed_km_per_s": 6.6, "lifetime_ps": 160, "percent_of_heat": 1.8}], "heat_capacity_weighted_anharmonic_linewidth_percent_of_frequency": 0.13, "cubic_forces_at_classical_thermal_displacements_percent_of_harmonic": 10, "four_phonon_percent_of_heat_carrying_phonons_scattering": 1, "tunnelling_percent_of_conductivity": 0}, "measured": ["Measured on SiC (6H, P63mc): thermal conductivity 4.9 W/(cm K) (293 K, doping 1e17 cm-3).", "Measured on SiC (α, P63mc): thermal conductivity 490 W/(m K) (in the basal plane).", "Measured on SiC (4H, P63mc): thermal conductivity 345 W/(m K) (single crystal, along c, 300 K, semi-insulating).", "Measured on SiC (phase not stated): thermal conductivity 500 W/(m K).", "Measured on SiC (6H, P63mc): thermal conductivity 490 W/(m K) (single crystal, in the basal plane, 300 K, high purity).", "Measured on SiC (6H, P63mc): thermal conductivity 273 W/(m K) (single crystal, along c, 300 K, semi-insulating).", "Measured on SiC (4H, P63mc): thermal conductivity 4.9 W/(cm K), or 490 W/(m K) (300 K).", "Measured on SiC (hexagonal α, P63mc): thermal conductivity 490 W/(m K) (single crystal, in the basal plane, 298 K)."], "ground_state": {"method": "r²SCAN", "program": "our DFT code", "energy_above_hull_meV_per_atom": 0, "magnetic_order": "none"}, "notes_on_the_results": {"notes": ["The conductivity would be 1% higher without four-phonon scattering, and 4% lower in the relaxation-time approximation.", "Our own correction for the longest sound waves, which phono3py's mesh samples poorly, gives 11% of the conductivity.", "By the fitted force constants, the lowest optical mode at Γ is 103 cm⁻¹, moving the atoms mostly perpendicular to c, with 71% of its kinetic energy on Si (16% on Si9 and 15% on Si1) and 29% on C; and the lowest mode of the waves that double the cell, at q = (0, 0, 3/2), is 53 cm⁻¹, moving the atoms mostly perpendicular to c, with 70% of its kinetic energy on Si (15% on Si8 and 15% on Si1) and 30% on C. A mode can be low because its atoms are heavy, so these shares needn't show which atom is held most loosely.", "A separate calculation of its harmonic spectrum, by frozen waves, found no imaginary mode at its own wavevectors.", "The remaining notes are on the crystal's structure and ground state.", "Another structure of this formula is level with the crystal within the error of its estimate. The estimate rests on a stored DFT result in VASP's r²SCAN, shifted by a fit to the scale of our DFT code's r²SCAN. Only the shift depends on a structure that a learned potential relaxed."]}, "run_times": {"this_property": ["Drawing of randomly displaced supercells: 2 s on 4 vCPUs (AMD EPYC).", "Our DFT code, r²SCAN single point, 77 runs: from 7 s (54 atoms, 9 k-points) to 77 s (72 atoms, 12 k-points) on 4 vCPUs, summing to 29 min.", "Our DFT code, r²SCAN single point, 5 runs: from 6 s to 13 s (both of those: 90 atoms, 6 k-points) on 16 vCPUs (AMD EPYC), summing to 47 s.", "Our DFT code, r²SCAN DFPT permittivity and Born charges with their ground state (18 atoms, 64 k-points, further k-points of its own for the field's response): 14 s on 16 vCPUs (AMD EPYC).", "phono3py and FourPhonon, phonon Boltzmann transport with three-phonon scattering and randomly sampled four-phonon processes, after a fit of force constants to given forces (18 atoms, 363 three-phonon q-points): 3.7 min on 16 vCPUs (Intel Xeon).", "Together these used 3.2 vCPU-hours."]}}